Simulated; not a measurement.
{"formula": "Ta3Al5", "space_group": "Cmmm", "property": "optical response and colour of a metal", "method": {"name": "r²SCAN", "program": "dft", "known_error": "In our tests on 21 metals, its reflectance near 633 nm missed the measured one by 4 percentage points in the median, but by 19 to 28 in copper, TiN and AuAl₂, and in an earlier test by 38 in VN."}, "notes": ["The spectrum is that of independent particles, without local fields or spin–orbit coupling. The free electrons' damping isn't calculated, but taken as 0.1 eV. The transitions between bands are smeared by 0.1 eV, and their lifetimes, which would smooth peaks and dips, are left out.", "A reflectance is a flat surface's at normal incidence, and the colour is that of its mirror reflection in daylight. They and ε are means over polarisations. The film is free-standing and has that mean ε, and the sunlight is AM1.5G. The sphere is far smaller than the wavelength, and a value for a range is a mean over photon energy.", "The lowest plasmon is taken as the first energy at which ε₁ rises through zero with an ε₂ under 2, or under 5 if that zero is sharp. The strongest peak of energy loss can lie far higher. Over 8 eV ε₁ often grazes zero, so the plasmon can be many eV wide, and another zero could have counted. Its energy hasn't been tested against measurement."], "structure": {"cell": {"a": 8.096, "b": 8.392, "c": 3.81}, "sites": [["Ta", "2a", 0, 0, 0], ["Ta", "4h", 0.2604, 0, 0.5], ["Al", "2b", 0.5, 0, 0], ["Al", "4e", 0.25, 0.25, 0], ["Al", "4j", 0, 0.2448, 0.5]], "relaxed_in": "r²SCAN", "starting_structure": "a calculated one from the Alexandria database"}, "values": {"unscreened_plasma_energy_of_free_electrons_eV": 4.47, "least_unscreened_plasma_energy_over_polarisations_eV": 4.2, "polarisation_of_plasmon_and_onset": "along a", "lowest_plasmon_eV": 18.98, "interband_onset_eV": null, "reflectance_percent": {"450 nm": 48, "550 nm": 53, "633 nm": 55, "650 nm": 56}, "permittivity_at_633_nm": {"ε1": -1.9, "ε2": 20}, "interband_ε2": {"0.5 eV": 95, "0.75 eV": 56, "1 eV": 46, "1.25 eV": 32, "1.5 eV": 23, "2 eV": 19, "3 eV": 17, "5 eV": 11}, "plasmonic_quality_−ε1/ε2_at_633_nm": 0.1, "colour_CIELAB": {"L*": 78, "a*": 1, "b*": 5, "C*": 5}, "sunlight_absorbed_by_an_opaque_piece_percent": 39, "daylight_through_a_10_nm_film_percent": 24, "width_of_hyperbolic_range_eV": 0.0, "absorption_of_a_small_sphere_in_water_um2_per_um3": {"400 to 700 nm": 14, "700 to 1350 nm": 4.9}, "mean_interband_ε2_from_800_to_2500_nm": 46}, "ground_state": {"method": "r²SCAN", "program": "dft", "energy_above_hull_meV_per_atom": 82, "magnetic_order": "none"}, "notes_on_the_results": {"notes": ["The free electrons' plasma energy is 4.47 eV (4.8 along a, 4.4 along b and 4.2 along c). The plasmon is given for light polarised along a, where the crystal conducts best. That polarisation's ε₁ first rises through zero at 1.71 eV, but with an ε₂ of 22 that is too damped to count as a plasmon. The lowest zero that is sharp, or has little loss, is the plasmon at 18.98 eV.", "For light polarised along a, the ε₂ of the transitions between bands is already over 1 at 0.3 eV, the lowest energy that is looked at, so no onset is given. A clear window, in which it stays under 1 just above the plasmon, is looked for only where the plasmon lies under 5 eV.", "At 633 nm, by axis, ε is 0.46 + 23i along a, −3.5 + 20i along b and −2.7 + 16i along c. Depending on the polarisation, it reflects 56% along a, 57% along b and 54% along c, a contrast of 3 points.", "The absorption of a small sphere of it in water has no strong, clear peak between 0.5 and 5 eV, but rises to 48 μm² per μm³ by 5 eV. The sphere's plasmon needs ε₁ near −3.5 and a small ε₂.", "From 2.84 eV to 4.66 eV, ε₁ is negative for one polarisation and positive for another, and that is the widest of several such stretches. But to count as hyperbolic it has to be larger in size than ε₂ in both, and no such range is 0.05 eV wide. Within that stretch it comes nearest at 4.40 eV, where ε is 1.4 + 11i along a, −3.2 + 9.7i along b and −0.75 + 14i along c."]}, "run_times": {"this_property": ["r²SCAN single point with independent-particle optics (8 atoms, 512 k-points, 83 bands, k·p interpolation between the k-points): 93 s on 4 vCPUs (Intel Xeon)."]}}